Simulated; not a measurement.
{"material": "amorphous SiO₂/largely crystalline HfO₂ with an oxide layer of 50% Ca and 50% V", "family": "dipole layers between amorphous silica and largely crystalline hafnia", "design": {"dopant": "V", "codopant": "Ca", "share": 50}, "added_cations_1e14_per_cm2": {"Ca": 3.63, "V": 3.63}, "method": "Learned potentials made this structure. NEP89 quenched the two films, and PET-MAD relaxed them, and then, with every mass set to 25 u, melted the middle of the stack at 5000 K, held it at 3200 K for 4.5 ps, cooled it to 1400 K in 9 ps and then to 100 K, and relaxed it. r²SCAN at 500 eV (PAW, Γ point, dipole correction) then relaxed it for up to 12 steps, towards 0.12 eV/Å. Atoms tagged 0 stayed where the potentials put them, and those tagged 2 moved as one body. The undoped stacks' and crystalline oxides' values were calculated beforehand in the DFT code, with the same PAW files. A threshold shift is the vacuum step of a blank, which is the same stack with a layer of HfO₂, less this stack's.", "check_against_measurements": "This method missed its check: for six elements, differences between mean shifts were 0.32 V off, where 0.25 was allowed and predicting no change gives 0.44. That supports a large change's direction, and not its size. The other quantities are unchecked. No measured shift was compared for Ca. No measured shift was compared for V.", "limits": "There is no silicon channel, gate metal or fixed charge, and the layer was put at the interface by hand. The potentials have no explicit long-range electrostatics. PET-MAD's energies favour large dipoles more than r²SCAN's do, so it probably exaggerates differences between layers. The slab's free faces can set its gap. The melt's height is fixed by an assumed volume for each oxide, which the added thickness mostly repeats.", "note": "This is one small glass. Its step scatters from glass to glass by 0.6 to 1.2 V, depending on the layer, so only the mean of many is a prediction. A state's shares are as the DFT code divides it among the atoms, and another division would give other shares.", "zero_of_the_shifts": "The blank only adds HfO₂ to HfO₂, which should shift nothing, yet its vacuum step lies 0.26 ± 0.05 V from that of the stack with no layer, for an unknown cause. So the zero of these shifts is unsure by about that much, and those from the blank were mostly more negative than the measured ones.", "threshold_shift_of_all_cells_V": {"mean": -0.454, "standard_error": 0.074, "cells": 126, "mean_from_the_stack_with_no_layer": -0.197}, "r2SCAN": {"vacuum_step_hafnia_less_silica_eV": -0.675, "slab_gap_eV": 3.296, "highest_filled_state_shares": {"O": 0.95, "Si": 0.0, "Hf": 0.05, "V": 0.0, "Ca": 0.0}, "lowest_empty_state_shares": {"O": 0.28, "Si": 0.0, "Hf": 0.02, "V": 0.69, "Ca": 0.01}, "threshold_shift_V": -0.918, "largest_force_left_eV_per_angstrom": 0.098, "dopants": {"Ca": {"effective_coordination_number": 5.19, "oxygen_bond_angstrom": 2.353, "share_of_its_oxygens_on_Si": 0.18, "share_of_its_oxygens_on_Hf": 0.35}, "V": {"effective_coordination_number": 3.77, "oxygen_bond_angstrom": 1.704, "share_of_its_oxygens_on_Si": 0.07, "share_of_its_oxygens_on_Hf": 0.4}}, "Si_O_Si_bridges": 47, "oxygens_on_one_Si": 2, "O_O_bonds": 0}, "structure_from_the_learned_potentials": {"cell_angstrom": [10.5, 10.5, 29.0], "elements": "O O O Si O O Si O O Si Si Si O O Si Si O Si O Si O Si Si Si O O Si O Si O O O Si Si O O Si O O Si O O Si O O O O O O O O O O Si O Si Si O O Si O O O O O O O O Si O O O O O O O Hf Hf Hf Hf Hf Hf O Hf O Hf O O O O Hf O Hf O O O Hf O O Hf O O O O O O Hf Hf O O O O Hf Hf O O O O O O O O O O Hf O O O O O Hf Hf Hf Hf O Hf O Hf O O O O O Hf O V O O Ca O Ca Ca O O O Ca V O V O O O O V O O", "tags": "1001000010000011101111011111001000101000010000101111001100011000011101012112222121111112122211222211221111112121212121112122212122112222121212211111111111111111111111", "positions_angstrom": [[6.568, 0.615, 16.572], [1.394, 6.51, 7.311], [8.62, 4.161, 5.054], [0.416, 6.592, 10.909], [8.257, 10.079, 8.594], [5.277, 7.773, 5.526], [3.845, 8.242, 6.094], [9.301, 0.424, 6.492], [5.028, 8.375, 10.014], [4.896, 7.31, 8.804], [1.675, 0.043, 8.68], [8.517, 4.153, 8.182], [9.757, 8.275, 7.225], [2.667, 0.768, 7.642], [8.43, 9.983, 10.27], [7.032, 2.264, 10.94], [5.67, 2.438, 11.832], [6.628, 7.547, 6.38], [4.266, 5.954, 9.501], [2.684, 0.234, 11.691], [4.015, 2.323, 9.787], [7.364, 7.59, 12.202], [4.367, 3.67, 6.097], [4.619, 8.338, 11.592], [9.968, 10.081, 10.814], [9.824, 5.535, 11.501], [8.354, 4.991, 11.078], [0.545, 7.896, 11.861], [2.022, 5.938, 5.929], [6.277, 7.185, 7.947], [8.003, 8.564, 11.029], [3.202, 4.806, 5.962], [3.911, 0.792, 6.632], [8.727, 9.536, 7.143], [6.54, 2.568, 9.406], [3.847, 7.892, 7.698], [0.053, 9.425, 12.216], [3.892, 2.138, 5.674], [4.679, 3.568, 7.686], [0.535, 7.675, 8.032], [0.061, 2.708, 6.223], [8.043, 3.433, 11.479], [7.195, 4.681, 5.724], [7.486, 8.92, 6.312], [1.434, 8.998, 8.276], [0.747, 5.16, 5.212], [7.9, 7.338, 13.722], [3.81, 9.864, 5.851], [10.48, 7.1, 9.437], [7.626, 0.758, 10.914], [5.936, 8.294, 12.479], [3.129, 1.742, 12.13], [7.202, 4.192, 7.262], [10.064, 4.243, 5.874], [7.248, 6.071, 11.584], [3.408, 5.735, 10.876], [5.148, 2.332, 8.614], [7.341, 6.294, 5.663], [0.371, 0.977, 8.478], [4.156, 2.719, 11.343], [2.273, 0.13, 10.154], [2.702, 7.331, 5.339], [9.688, 4.899, 7.325], [8.979, 2.593, 8.298], [5.714, 4.137, 5.246], [1.814, 5.775, 10.708], [3.783, 4.307, 11.641], [8.266, 5.006, 9.483], [9.943, 1.676, 7.347], [3.794, 6.955, 11.874], [5.21, 1.019, 7.628], [3.85, 9.676, 11.988], [10.016, 0.876, 23.946], [1.23, 5.053, 18.58], [0.833, 1.641, 18.866], [1.266, 3.269, 21.93], [3.019, 4.686, 22.411], [1.266, 2.024, 23.518], [8.272, 7.268, 23.521], [9.844, 5.717, 18.29], [6.518, 4.687, 22.411], [8.152, 3.177, 19.832], [4.569, 9.594, 18.261], [8.238, 8.296, 19.778], [2.874, 5.955, 16.366], [2.94, 0.504, 18.732], [6.47, 7.164, 19.982], [8.278, 8.518, 21.939], [8.269, 4.419, 18.248], [1.268, 5.797, 22.131], [10.019, 9.932, 22.424], [1.27, 8.518, 21.938], [1.429, 3.323, 19.749], [2.869, 7.169, 19.577], [10.022, 8.565, 23.9], [3.018, 8.566, 23.894], [8.267, 2.021, 23.516], [3.016, 3.319, 23.886], [6.569, 4.492, 20.246], [6.575, 5.764, 18.426], [10.017, 3.317, 23.891], [4.767, 0.548, 22.127], [9.987, 9.664, 20.259], [6.471, 1.949, 20.086], [3.004, 9.655, 20.329], [1.322, 9.572, 18.301], [4.725, 8.258, 19.736], [3.27, 5.514, 18.342], [4.769, 5.801, 22.123], [3.017, 1.941, 20.163], [6.515, 3.318, 23.882], [5.002, 4.408, 18.269], [3.016, 9.935, 22.42], [6.547, 0.494, 18.624], [3.022, 6.124, 23.939], [8.236, 6.98, 18.228], [8.27, 0.544, 22.132], [10.002, 4.117, 20.229], [9.926, 0.172, 16.336], [3.159, 4.493, 20.253], [3.017, 0.878, 23.942], [4.62, 2.635, 15.477], [1.265, 0.546, 22.133], [4.765, 3.274, 21.928], [6.517, 9.935, 22.419], [2.785, 3.355, 17.818], [6.519, 6.124, 23.938], [6.456, 9.673, 20.243], [8.273, 3.269, 21.93], [8.27, 5.797, 22.127], [9.965, 0.24, 18.256], [4.756, 3.027, 19.775], [4.766, 2.024, 23.512], [4.77, 7.27, 23.517], [10.018, 6.122, 23.943], [10.019, 4.684, 22.416], [5.089, 6.558, 14.585], [1.269, 7.269, 23.522], [1.563, 5.96, 14.091], [6.52, 8.566, 23.891], [10.161, 7.117, 19.753], [4.768, 8.523, 21.935], [6.515, 0.878, 23.94], [1.244, 8.374, 19.879], [0.013, 6.39, 16.505], [1.464, 6.682, 15.568], [9.752, 9.595, 13.564], [8.46, 1.588, 18.66], [8.166, 9.901, 15.152], [1.416, 10.322, 12.595], [3.571, 4.862, 14.297], [4.243, 8.361, 16.2], [4.844, 6.928, 18.059], [6.564, 8.323, 15.903], [1.943, 8.309, 15.45], [1.125, 10.358, 15.017], [6.674, 6.878, 15.084], [6.962, 5.708, 16.261], [5.544, 1.021, 15.222], [2.534, 0.905, 16.648], [4.423, 10.311, 15.004], [8.164, 9.611, 18.296], [4.726, 1.548, 18.347], [3.032, 2.516, 16.321], [2.07, 3.156, 15.164], [6.648, 0.917, 14.017]]}, "structure_after_r2SCAN": {"cell_angstrom": [10.5, 10.5, 29.0], "elements": "O O O Si O O Si O O Si Si Si O O Si Si O Si O Si O Si Si Si O O Si O Si O O O Si Si O O Si O O Si O O Si O O O O O O O O O O Si O Si Si O O Si O O O O O O O O Si O O O O O O O Hf Hf Hf Hf Hf Hf O Hf O Hf O O O O Hf O Hf O O O Hf O O Hf O O O O O O Hf Hf O O O O Hf Hf O O O O O O O O O O Hf O O O O O Hf Hf Hf Hf O Hf O Hf O O O O O Hf O V O O Ca O Ca Ca O O O Ca V O V O O O O V O O", "tags": "1001000010000011101111011111001000101000010000101111001100011000011101012112222121111112122211222211221111112121212121112122212122112222121212211111111111111111111111", "positions_angstrom": [[6.742, 0.739, 16.463], [1.394, 6.51, 7.311], [8.62, 4.161, 5.054], [0.424, 6.592, 10.904], [8.257, 10.079, 8.594], [5.277, 7.773, 5.526], [3.845, 8.242, 6.094], [9.301, 0.424, 6.492], [5.034, 8.382, 10.0], [4.896, 7.31, 8.804], [1.675, 0.043, 8.68], [8.517, 4.153, 8.182], [9.757, 8.275, 7.225], [2.667, 0.768, 7.642], [8.441, 9.99, 10.258], [7.033, 2.264, 10.942], [5.666, 2.429, 11.824], [6.628, 7.547, 6.38], [4.266, 5.956, 9.49], [2.708, 0.237, 11.671], [4.013, 2.318, 9.778], [7.391, 7.593, 12.146], [4.367, 3.67, 6.097], [4.647, 8.345, 11.582], [9.982, 10.084, 10.789], [9.819, 5.545, 11.492], [8.35, 4.995, 11.072], [0.565, 7.907, 11.83], [2.022, 5.938, 5.929], [6.277, 7.185, 7.947], [8.017, 8.558, 10.97], [3.202, 4.806, 5.962], [3.911, 0.792, 6.632], [8.727, 9.536, 7.143], [6.535, 2.58, 9.408], [3.847, 7.892, 7.698], [0.071, 9.43, 12.19], [3.892, 2.138, 5.674], [4.679, 3.568, 7.686], [0.535, 7.675, 8.032], [0.061, 2.708, 6.223], [8.04, 3.439, 11.476], [7.195, 4.681, 5.724], [7.486, 8.92, 6.312], [1.434, 8.998, 8.276], [0.747, 5.16, 5.212], [7.993, 7.32, 13.627], [3.81, 9.864, 5.851], [10.486, 7.084, 9.426], [7.632, 0.762, 10.894], [5.976, 8.311, 12.449], [3.13, 1.747, 12.114], [7.202, 4.192, 7.262], [10.064, 4.243, 5.874], [7.226, 6.075, 11.533], [3.417, 5.743, 10.87], [5.148, 2.332, 8.614], [7.341, 6.294, 5.663], [0.371, 0.977, 8.478], [4.158, 2.72, 11.33], [2.296, 0.124, 10.138], [2.702, 7.331, 5.339], [9.688, 4.899, 7.325], [8.979, 2.593, 8.298], [5.714, 4.137, 5.246], [1.824, 5.782, 10.704], [3.805, 4.312, 11.614], [8.273, 5.005, 9.477], [9.943, 1.676, 7.347], [3.822, 6.961, 11.864], [5.21, 1.019, 7.628], [3.88, 9.689, 11.967], [10.186, 0.929, 23.812], [1.401, 5.102, 18.448], [1.015, 1.714, 18.717], [1.437, 3.322, 21.796], [3.189, 4.74, 22.278], [1.436, 2.077, 23.384], [8.442, 7.322, 23.387], [10.005, 5.753, 18.176], [6.689, 4.741, 22.277], [8.313, 3.239, 19.709], [4.728, 9.651, 18.124], [8.41, 8.351, 19.634], [2.995, 6.036, 16.249], [3.097, 0.574, 18.606], [6.636, 7.229, 19.851], [8.448, 8.571, 21.805], [8.424, 4.46, 18.118], [1.438, 5.85, 21.997], [10.189, 9.986, 22.29], [1.44, 8.572, 21.804], [1.588, 3.385, 19.625], [3.029, 7.233, 19.443], [10.192, 8.618, 23.767], [3.188, 8.62, 23.76], [8.438, 2.075, 23.382], [3.186, 3.372, 23.752], [6.736, 4.552, 20.12], [6.732, 5.816, 18.32], [10.187, 3.371, 23.758], [4.937, 0.602, 21.994], [10.152, 9.723, 20.12], [6.633, 2.014, 19.964], [3.17, 9.721, 20.191], [1.486, 9.628, 18.168], [4.89, 8.321, 19.601], [3.434, 5.576, 18.219], [4.94, 5.854, 21.989], [3.171, 2.01, 20.036], [6.686, 3.371, 23.748], [5.16, 4.462, 18.148], [3.186, 9.988, 22.286], [6.716, 0.562, 18.517], [3.193, 6.177, 23.806], [8.404, 7.018, 18.107], [8.44, 0.598, 21.998], [10.164, 4.187, 20.086], [10.073, 0.287, 16.243], [3.324, 4.55, 20.109], [3.188, 0.932, 23.808], [4.772, 2.734, 15.3], [1.436, 0.6, 21.999], [4.935, 3.328, 21.794], [6.687, 9.989, 22.286], [2.947, 3.41, 17.653], [6.69, 6.178, 23.805], [6.622, 9.73, 20.105], [8.444, 3.322, 21.796], [8.44, 5.851, 21.994], [10.14, 0.303, 18.159], [4.92, 3.083, 19.655], [4.936, 2.077, 23.378], [4.941, 7.324, 23.384], [10.188, 6.176, 23.81], [10.189, 4.737, 22.282], [5.21, 6.591, 14.508], [1.44, 7.323, 23.388], [1.689, 6.018, 13.974], [6.691, 8.62, 23.758], [10.338, 7.177, 19.612], [4.939, 8.576, 21.802], [6.685, 0.931, 23.806], [1.415, 8.431, 19.75], [0.168, 6.457, 16.392], [1.599, 6.76, 15.443], [9.772, 9.608, 13.528], [8.638, 1.632, 18.582], [8.291, 9.973, 15.179], [1.437, 10.32, 12.557], [3.694, 4.918, 14.218], [4.379, 8.467, 16.092], [5.005, 6.986, 17.932], [6.688, 8.364, 15.809], [2.077, 8.391, 15.313], [1.235, 10.444, 14.94], [6.793, 6.905, 15.007], [7.113, 5.73, 16.151], [5.749, 1.14, 15.091], [2.691, 0.955, 16.512], [4.649, 10.418, 14.869], [8.326, 9.66, 18.141], [4.881, 1.609, 18.229], [3.195, 2.563, 16.174], [2.215, 3.214, 15.037], [6.877, 1.022, 13.909]]}, "run_times": ["melt and quench of 2 cells with the learned potential PET-MAD, 64 runs (166 atoms): 2,355 to 5,177 s each on 4 vCPUs (AMD EPYC, Intel Xeon).", "r²SCAN relaxation, 128 runs (166 atoms): 123 to 894 s each on 16 vCPUs (AMD EPYC, Intel Xeon).", "HSE06 single point, 4 runs (166 atoms): 862 to 1,132 s each on 16 vCPUs (Intel Xeon)."]}